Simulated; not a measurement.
{"formula": "Al4SbAs3", "space_group": "P-43m", "property": "point defect", "of": {"defect": "C on Sb's site"}, "method": {"name": "r²SCAN+rVV10 supercell at one k-point, searched from several starting structures in PBEsol, corrected for its size, and set against HSE06's band edges", "program": "VASP 6.6.1, with our DFT code for the band edges and the permittivity, and pydefect 0.10.1 for the correction", "known_error": "Twenty-four acceptors' levels were 0.26 eV from measured ones on average, and mostly too deep; formation energies were 0.5 eV off for Schottky and Frenkel pairs, nearly all in halides, and a like calculation of neutral oxygen vacancies was 0.8 eV off."}, "notes": ["Charges from +1 to −1 were calculated, in a supercell of 48 atoms whose images lie 10.0 Å apart. There, at one mean-value k-point, away from Γ, VASP relaxed seven defect structures with PBEsol, and then, with r²SCAN+rVV10, the best at each charge that the defect held. A relaxation stops, often at its first step in the second functional, once it is predicted to gain under 4 meV more in the first or 8 meV in the second, and that gain is counted. One that runs out of steps may have up to 50 meV left. The size correction (after Kumagai and Oba) uses a static permittivity of 10.7.", "Only the nearest neighbours are listed, so longer bonds may be left out.", "The remaining notes are on the crystal's structure and ground state.", "Without spin–orbit coupling, a narrow gap in r²SCAN+rVV10 of a compound of Sb, Te, Hg or Tl can be too wide as well as too narrow.", "With spin–orbit coupling a gap in r²SCAN+rVV10 is usually too narrow, so it needn't be nearer the real one than the gap without."], "caution": "Some of these results are doubtful; see the notes after them.", "structure": {"cell": {"a": 5.79}, "sites": [["Al", "4e", 0.2591, 0.2591, 0.2591], ["Sb", "1a", 0, 0, 0], ["As", "3c", 0, 0.5, 0.5]], "relaxed_in": "r²SCAN+rVV10", "starting_structure": "an ordered model of a disordered alloy, made by putting other elements into a structure from the Materials Project or the Crystallography Open Database and relaxing it with the learned potential PET-OMat"}, "values": {"host_band_gap_eV": 1.36, "stable_charges": [0, -1], "transition_levels": [{"charges": "0/-1", "above_valence_band_eV": 0.08, "below_conduction_band_eV": 1.28, "kind": "shallow acceptor"}], "formation_energy_with_fermi_level_at_valence_band_top_eV": {"0": 1.59, "-1": 1.67}, "formation_energy_with_fermi_level_in_mid_gap_eV": 0.99, "growth_for_these_energies": {"favours_the_defect": "most", "chemical_potentials_from_elements_at_0_K_eV": {"C": 0.0, "Sb": -0.08}, "in_equilibrium_with": ["the phases into which the crystal would decompose, in its place", "elemental C", "solid AlAs from the Materials Project", "solid Al₄C₃ from the Materials Project"]}}, "ground_state": {"method": "r²SCAN+rVV10", "program": "our DFT code", "energy_above_hull_meV_per_atom": 30, "magnetic_order": "none"}, "repeats": [{"of": "the study of a defect", "report": ["With r²SCAN+rVV10, our DFT code recomputed the charge states that are stable or nearly so, on VASP's structures, with its own PAW files and elemental energies. The conditions of growth, the permittivity and HSE06's shift of the band edges weren't recomputed. Our DFT code's orbitals weren't examined, so VASP's runs decide which states count, and which of them move with a band edge. VASP's values are in brackets. Counting from the valence-band top, it has (0/−1) shallow, about 0.077 eV from the valence-band top by a hydrogen-like model (shallow, about 0.077 eV from the valence-band top by a hydrogen-like model). The defect's formation energy in mid-gap is 1.07 eV (0.99 eV). A shallow level comes from our DFT code's own mass, but the search for a deeper state wasn't repeated.", "VASP finds no donor level, and the states that our DFT code repeated give none. A shallow level is a hydrogen-like estimate from our DFT code's own mass, and the search for a deeper state wasn't repeated."], "run_times": {"this_calculation": ["Our DFT code, r²SCAN+rVV10 single point, 2 runs (48 atoms, 1 k-point): 17 s and 21 s (charged cell) on 4 vCPUs (AMD EPYC).", "pydefect, finite-size charge corrections: 2 s on 4 vCPUs (Intel Xeon).", "Our DFT code, r²SCAN+rVV10 single point with band energies, 2 runs (8 atoms, 5×5×5 k-mesh): 7 s (bands at 4 k-points) and 10 s (bands at 26 k-points) on 4 vCPUs (AMD EPYC).", "Together these used 3.8 vCPU-minutes."]}}], "notes_on_the_results": {"notes": ["Aligned by the mean electrostatic potential, HSE06's valence-band top lies 0.23 eV below r²SCAN+rVV10's, and its conduction-band bottom 0.08 eV above r²SCAN+rVV10's, whose gap is 1.05 eV with the supercell's settings. These values leave out spin–orbit coupling, which narrows the ground state's gap by 0.14 eV. Unless it is said below, a deep level stays put while those edges move, so its depth changes by that edge's shift.", "The level (0/−1) is shallow: no deeper state of its hole was found by a search that began in PBEsol, and a hydrogen-like model with a calculated band mass of 0.64 free-electron masses binds it by roughly 0.077 eV.", "At a charge of −1, it has 4 Al at 2.02 Å, where Sb had 4 Al at 2.60 Å.", "These energies put the crystal 30 meV per atom above its competing phases of other formulas, so it is taken as level with them, which narrows the chemical potentials' range or fixes them.", "With the Fermi level at the valence-band top, the formation energy is 2.79 eV at a charge of +1. By these runs that charge is never stable, and in a larger cell the defect may not keep it."]}, "run_times": {"this_property": ["Our DFT code, r²SCAN single point, 2 runs (8 atoms): 7 s (54 k-points) and 8 s (256 k-points) on 4 vCPUs (AMD EPYC).", "Our DFT code, r²SCAN single point with band energies, 3 runs (8 atoms): from 5 s (54 k-points, bands at 2 k-points) to 8 s (54 k-points, bands at 19 k-points) on 4 vCPUs (AMD EPYC), summing to 19 s.", "Our DFT code, HSE06 single point with band energies (8 atoms, 5×5×5 k-mesh, bands at 1 k-point): 29 s on 16 vCPUs (AMD EPYC).", "Our DFT code, r²SCAN DFPT Γ-point phonons, permittivity and Born charges with their ground state (8 atoms, 108 k-points, 500-point k-mesh for the density and further k-points of its own for the field's response): 20 s on 16 vCPUs (AMD EPYC).", "pydefect, finite-size charge corrections, 6 runs: 2 s each on 4 vCPUs (Intel Xeon), summing to 12 s.", "Its runs, timed or not, include those on the perfect crystal, and any on an element, but not those behind its hull of competing phases."]}}